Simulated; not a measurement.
{"formula": "C", "space_group": "Fd-3m", "property": "relaxed structure and ground state", "method": {"name": "vdW-DF3-opt2", "program": "VASP 6.6.1", "in_general": "The crystal is relaxed with density functional theory in VASP, a plane-wave PAW code, using vdW-DF3-opt2, a nonlocal van der Waals functional, with spin. DFT starts from a learned potential's guess (PET-MAD or PET-OMat) where that lies near the starting structure, and from the starting structure too where the guess goes far. A few collinear magnetic orders are tried wherever a moment survives, and the relaxation keeps the starting symmetry unless such an order lowers it. All this is at 0 K, for perfectly ordered crystals, without zero-point energy, spin–orbit coupling or a Hubbard U. VASP gives the energies, forces and stresses, and our own optimiser moves the atoms and the cell, with the stress corrected for the finite cutoff."}, "values": {"volume_Å3_per_atom": 5.65, "density_g_per_cm3": 3.53, "formation_energy_eV_per_atom": 0.032, "band_gap_eV": 4.18, "least_direct_gap_eV": 5.63, "magnetic_order": "none"}, "structure": {"origin_choice": 2, "cell": {"a": 3.563}, "sites": [["C", "8a", 0.125, 0.125, 0.125]], "relaxed_in": "vdW-DF3-opt2", "starting_structure": "a measured one from the Crystallography Open Database", "before_relaxation": {"space_group": "Fd-3m", "origin_choice": 2, "cell": {"a": 3.567}, "sites": [["C", "8a", 0.125, 0.125, 0.125]]}}, "measured": ["Measured at 293 K: a = 3.567 Å (Houben et al., Journal of Applied Crystallography, 2023; COD 2300702). The relaxed volume is 0.3% smaller."], "notes_on_the_results": {"notes": ["Relaxed C: space group Fd-3m, 2 atoms in the primitive cell, 5.65 Å³ per atom, 3.53 g/cm³", "Neighbours: C has 4 C at 1.54 Å.", "Formation energy: 0.032 eV per atom, from graphite (space group P6_3/mmc).", "Magnetism: no moments survive from a start with parallel spins.", "Band gap (vdW-DF3-opt2): 4.18 eV, indirect, from Γ to a point near k = (0.73, 0, 0). The least direct gap is 5.63 eV, at Γ. Here k is in the reciprocal axes of the conventional cell."]}, "run_times": {"this_calculation": ["VASP, vdW-DF3-opt2 single point, 2 runs (2 atoms): 9 s (7×7×7 k-mesh, spin-polarised, light settings) and 11 s (12×12×12 k-mesh) on 16 vCPUs (AMD EPYC).", "The learned potential PET-OMat, finite-difference Hessian to precondition DFT's relaxation (2 atoms): 9 s on 4 vCPUs (AMD EPYC).", "VASP, vdW-DF3-opt2 relaxation (2 atoms, 7×7×7 k-mesh, 2 steps): 8 s on 16 vCPUs (AMD EPYC).", "VASP, vdW-DF3-opt2 single point with band energies (2 atoms, 9×9×9 k-mesh, bands at 154 k-points): 14 s on 16 vCPUs (AMD EPYC).", "Together these used 12 vCPU-minutes."]}}